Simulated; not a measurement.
{"step": "NBN* → BN* + N*", "face": "Rh(211)", "about": "Part of a survey of atoms and small clusters of C, B, Si and P, some with N or O, which a precursor or co-reactant might leave in the thermal atomic layer deposition of Rh on itself. The slab was cut from the crystal at rev-vdW-DF2's lattice (a = 3.811 Å), and is 8.4 Å thick, with its lowest 50% of atoms held. It has (111) terraces three atoms wide, between (100) steps. In rev-vdW-DF2's tests of this slab with Cl, CO and an adatom, a finer k-mesh than the energies' moved an energy of adsorption by up to 0.02 eV (1.3%), a wider cell (where the site was the same) by 0.006 eV (0.4%), and more held layers by 0.03 eV (1.7%), where the percentages are of those energies' mean size. The clean slab has no moment in rev-vdW-DF2, but r²SCAN+rVV10 has a magnetic state that is 2 meV an atom lower, which isn't used.", "method": "Plane-wave PAW DFT in our DFT code. rev-vdW-DF2 made the structures and vibrations, from starts that learned potentials proposed, and r²SCAN+rVV10, optB88-vdW and RPBE are single points on those structures. optB88-vdW is close kin to rev-vdW-DF2, so their agreement shows little, and RPBE has no dispersion, so it binds large fragments too weakly. A star marks what is adsorbed. Each fragment is alone in its cell on a clean face, where a film that grows is crowded and rough. Energies are electronic, with no zero-point energy unless they say so. The slab is Rh72, with its lowest 36 atoms held, in a cell of 1.07 nm² by 22.5 Å, with a dipole correction. Its k-mesh is 2×2 shifted for structures and 3×3 for energies, which are extrapolated from a Gaussian smearing of 0.2 eV. Each energy had a search for lower electronic states. rev-vdW-DF2's also tested for a magnet, and the other methods have spin only where it found one. Wavenumbers are with the slab held still, so by the reduced mass the stretch of a bond to one of its atoms is too low, by up to about half where that atom is much the lighter. Reactants and products are each at their lowest found, and apart, from runs that aren't among those timed here. Atoms count as bonded within 1.22 times the sum of their covalent radii plus 0.1 Å, and hollows of different stacking aren't told apart.", "search": "The learned potential PET-MAD began 18 scans and 40 guesses with the bonds half made, and refined the lowest, which it also tried at 24 other places. Another learned potential climbed from 32 copies of the lowest tops. DFT tried 1 of the lowest paths, and a lower one may exist. Moves between sites and conformers are taken to be faster than the step. One calculator jumped between all these structures, which is the likely cause of any warning on its trajectory's energy.", "known_errors": ["Against 15 barriers of small molecules on Ru, Rh, Ir and NiAl, derived from measurements (three are those of functionals that match molecular beams, one of them RPBE), the mean absolute error was 0.41 eV (46% of the mean size) in rev-vdW-DF2, 0.50 (55%) in r²SCAN+rVV10, 0.35 (39%) in optB88-vdW and 0.16 (18%) in RPBE. On average rev-vdW-DF2 put the 7 from the gas 0.56 eV (77%) too low, the 5 splittings on the surface 0.29 eV (31%) too low and the 3 recombinations 0.28 eV (22%) too high. In rev-vdW-DF2, 29 differences between them of over 0.2 eV (0.87 on average) were 58% off, and 86% had the right sign. So rev-vdW-DF2 missed our pass mark (0.2 eV and 25%, with differences under 50% off and 85% right in sign). RPBE met it. Trends between faces are barely tested. No measured case had a halogen, a precursor or a large ligand, or was on Mo or a silicide.", "No measured case had B, Si, P, a bare cluster or a C–C scission, and the error in an energy of formation grows with each atom.", "A random 162 steps were searched again on PET-MAD alone, about three times as hard and from another seed. In rev-vdW-DF2 its top was over 0.1 eV lower (about 14% of a typical barrier) in 24, and that much higher in 11. Only 10 of the lower ones were converged saddles that lead to the products, and those were at most 0.5 eV lower.", "As a test of the program alone, VASP made r²SCAN+rVV10 single points on the same structures for 1099 steps of smaller fragments without spin. Its barriers differed from our DFT code's by a mean 0.004 eV (0.6% of their mean size), and by at most 0.03."], "outcome": "The top is a saddle that was converged on DFT's forces, with a negative curvature along its mode. DFT relaxations from its two sides gave the structures before and after it. Those could stop at 0.05 eV/Å, so either may be a shelf and no true minimum.", "top_above_the_reactants_eV": {"rev-vdW-DF2": 0.62, "r²SCAN+rVV10": 0.58, "optB88-vdW": 0.66, "RPBE": 0.57, "range": "0.09 eV, 15% of their mean size (0.08 eV without RPBE)"}, "reaction_energy_eV": {"rev-vdW-DF2": -0.55, "r²SCAN+rVV10": -0.63, "optB88-vdW": -0.52, "RPBE": -0.61, "range": "0.11 eV, 19% of their mean size (0.11 eV without RPBE)", "signs": "agree"}, "rates": {"about": "By transition-state theory, at kT/h over the highest in free energy of the top and the two sides, with no tunnelling, diffusion or count of equivalent paths. Where two fragments meet, a constant is per site, and is to be multiplied by both coverages. The adsorbate's atoms vibrate harmonically on a rigid slab, with imaginary modes and those under 50 cm⁻¹ raised to that, which understates the entropy of what is loosely bound.", "°C": [200, 300, 400], "forward": {"rev-vdW-DF2_zero_point_change_to_the_top_eV": -0.03, "rev-vdW-DF2_prefactor_over_the_top_at_300_°C_per_s": "5.3e+12", "log10_rate_constant_per_s": {"rev-vdW-DF2": [6.5, 7.6, 8.4], "r²SCAN+rVV10": [6.9, 7.9, 8.7], "optB88-vdW": [6.0, 7.2, 8.1], "RPBE": [7.0, 8.1, 8.8], "range": [1.0, 0.9, 0.7], "range_without_RPBE": [0.9, 0.7, 0.6]}}, "backward": {"rev-vdW-DF2_zero_point_change_to_the_top_eV": -0.02, "rev-vdW-DF2_prefactor_over_the_top_at_300_°C_per_s": "7.1e+12", "log10_rate_constant_per_s": {"rev-vdW-DF2": [0.6, 2.8, 4.3], "r²SCAN+rVV10": [0.1, 2.4, 3.9], "optB88-vdW": [0.5, 2.6, 4.2], "RPBE": [0.6, 2.7, 4.3], "range": [0.5, 0.4, 0.4], "range_without_RPBE": [0.5, 0.4, 0.4]}}}, "in_rev-vdW-DF2": {"apart": {"NBN*": "N to 3 Rh; B to 4 Rh; N to 2 Rh", "BN*": "B to 3 Rh; N to 2 Rh", "N*": "N to 3 Rh"}, "along_the_path": {"before": {"eV_against_the_top_on_the_structures_mesh": -0.63, "parting_N1–B2_Å": 1.45, "bonded": "N to 3 Rh; B to 4 Rh; N to 2 Rh"}, "top": {"eV_against_the_top_on_the_structures_mesh": 0.0, "parting_N1–B2_Å": 2.14, "bonded": "N to 3 Rh; B to 5 Rh; N to 2 Rh"}, "after": {"eV_against_the_top_on_the_structures_mesh": -0.02, "parting_N1–B2_Å": 2.4, "bonded": "N to 3 Rh; B to 4 Rh; N to 2 Rh"}}, "at_the_top": {"bonds_to_the_slab_Å": {"N1–Rh(s)": [1.89, 1.91, 2.0], "B2–Rh(s)": [2.03, 2.13, 2.37, 2.49, 2.65], "N3–Rh(s)": [1.98, 1.99]}, "own_bonds_Å": {"B2–N3": 1.4}, "bader_charge_e": -0.94, "bader_charges_e": {"N1": -0.72, "B2": 1.13, "N3": -1.35}, "work_function_eV": {"clean": 5.15, "with_it": 5.4}, "d_band_centre_of_the_bonded_atoms_when_clean_eV": -1.78, "largest_move_of_a_slab_atom_Å": 0.17, "wavenumbers_cm-1": "81i 307 356 407 413 445 474 531 1167", "structure_Å": "N1 0.00 0.00 0.22; B2 -2.12 -0.27 0.16; N3 -2.69 -1.13 1.12; Rh(s) -0.78 -0.98 -1.34; Rh(s) -0.48 1.67 -0.57; Rh(s) 1.70 -0.11 -0.61; Rh(s) -2.94 0.80 -1.36; Rh(s) -2.20 -2.76 0.12; Rh(s) -4.39 -0.96 0.11"}}, "run_times": ["a search for a fragment's poses with the learned potential PET-MAD (75 atoms): 400 s on 16 vCPUs (AMD EPYC).", "a search for a step's saddles with the learned potential PET-MAD (75 atoms): 950 s on 16 vCPUs (AMD EPYC).", "rev-vdW-DF2 search for a saddle and its ends in our DFT code, with the learned potential PET-MAD choosing the steps (75 atoms): 481 s on 16 vCPUs (Intel Xeon).", "rev-vdW-DF2 relaxation of a slab in our DFT code (72 atoms): 34 s on 16 vCPUs (AMD EPYC).", "rev-vdW-DF2 single point on a slab in our DFT code, with a search for lower electronic states, 3 runs (72 to 75 atoms): 15 to 574 s each on 16 vCPUs (AMD EPYC, Intel Xeon).", "r²SCAN+rVV10 single point on a slab in our DFT code, with a search for lower electronic states, 2 runs (72 to 75 atoms): 139 to 271 s each on 16 vCPUs (AMD EPYC, Intel Xeon).", "optB88-vdW single point on a slab in our DFT code, with a search for lower electronic states, 2 runs (72 to 75 atoms): 33 to 51 s each on 16 vCPUs (AMD EPYC).", "RPBE single point on a slab in our DFT code, with a search for lower electronic states, 2 runs (72 to 75 atoms): 38 to 43 s each on 16 vCPUs (AMD EPYC).", "searches for saddles and their ends with a learned potential, and not DFT (75 atoms): 30 s on one shared H100.", "rev-vdW-DF2 force constants of an adsorbate by finite differences in our DFT code (75 atoms): 269 s on 16 vCPUs (AMD EPYC)."]}